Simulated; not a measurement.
{"formula": "Pd5InP", "space_group": "P4/mmm", "property": "Seebeck coefficient against doping and temperature", "of": {"carriers": "holes"}, "method": {"name": "Boltzmann equation at a constant relaxation time, on HSE06's bands with spin–orbit coupling, as our own script fitted them to its levels and r²SCAN's", "program": "The DFT code and BoltzTraP2 26.3.1", "known_error": "In our tests on five undoped semimetals at 300 K, it had the wrong sign in two, and missed the measured coefficients by 8 to 79 μV/K, while it gave another, Fe₂VAl, a false gap of about 1 eV. In later tests with the DFT code on ScAs and WSi₂, whose bands overlap by over 1 eV, it had the right signs, and missed their small coefficients by up to 7 μV/K. Our only test on a doped crystal whose bands overlap by over 0.1 eV in r²SCAN was Cu₃SbSe₄, which is really a semiconductor, and there it missed measured coefficients by up to 370 μV/K."}, "notes": ["Each mass is that of one parabolic band with as many holes and the same conductivity or Seebeck coefficient. Those are of the holes alone, and count the undoped crystal's own among them.", "The values without an axis are for grains of all orientations side by side.", "While one sign of carrier conducts, the coefficient depends on how the relaxation time changes with energy, and not on its length. The second set of values has scattering in proportion to the density of states, which in doped crystals missed measurements by more, nearly always falling short, and sometimes had the wrong sign. Among undoped semimetals it had the measured sign in CoSi, NbP, NbAs, TaAs and ScAs, but on r²SCAN's bands not in Fe₂VAl.", "Doping only moves the Fermi level in the static crystal's bands, which is crude at 10²¹ per cm³. Phonon drag and polarons are left out, and whether the crystal can be so doped or so heated isn't calculated."], "caution": "Some of these results are doubtful; see the notes after them.", "structure": {"cell": {"a": 3.948, "c": 6.962}, "sites": [["Pd", "1a", 0, 0, 0], ["Pd", "4i", 0, 0.5, 0.2988], ["In", "1c", 0.5, 0.5, 0], ["P", "1b", 0, 0, 0.5]], "relaxed_in": "r²SCAN", "starting_structure": "a calculated one from the Materials Project"}, "values": {"seebeck_coefficient_microvolt_per_K": null}, "ground_state": {"method": "r²SCAN", "program": "dft", "energy_above_hull_meV_per_atom": 0, "magnetic_order": "none"}, "notes_on_the_results": {"notes": ["The interpolation misses further points by about 15 meV, which is more than our check allows. So the figures are only a guide, and aren't counted as this crystal's values.", "The bands are r²SCAN's, corrected by a fit to HSE06's own levels at 54 k-points. Near the edges the fit misses a point that is left out of it by about 8 meV, on average.", "The bands have an overlap of 2.46 eV, against an overlap of 2.04 eV in r²SCAN with spin–orbit coupling. A narrow gap or an overlap can change much with the method, and these results with it.", "Within 0.3 eV of their top, the valence bands have maxima at a point near k = (0, 0, 0.42) (2 valleys). Here k is in the reciprocal axes of the conventional cell. Valleys with a barrier of under 15 meV between them count as one.", "BoltzTraP2 interpolated the bands from 821 k-points that symmetry leaves distinct, and misses further points in and around the overlap by about 16 meV.", "If the real crystal has a gap, even HSE06 may leave it too narrow or closed, since the structure was relaxed without one, which can move the bonds that set it.", "The undoped crystal's own electrons and holes change the coefficient by 10 μV/K or more up to 10²⁰ per cm³ at 300 K, up to 10²¹ at 600 K and up to 10²¹ at 900 K, and the second set's often at heavier doping and lower temperature too. Those values, of which some even have their sign reversed, hang on the overlap, and on giving electrons and holes the same relaxation time.", "The undoped values hang on the overlap, and the coefficient above all on the assumption that electrons and holes have the same relaxation time. At 300, 600 and 900 K the two sets disagree even in its sign, so the bands alone don't settle it.", "The highest power factor is sought among the dopings of 10¹⁷ to 10²¹ per cm³ that give the coefficient the carriers' own sign, and leave the Fermi level within 0.5 eV of the overlap. At 600 and 900 K it is still rising at one of those limits. At 300 K there is no such doping. At 600 and 900 K its coefficient is under 100 μV/K in size, so the carriers' own conduction of heat would leave a poor thermoelectric."]}, "run_times": {"this_property": ["r²SCAN+SOC single point with band energies, 10 runs (7 atoms, 486 k-points): from 11 s (bands at 12 k-points) to 36 s (bands at 133 k-points) on 16 vCPUs (AMD EPYC), summing to 3.4 min.", "Gaussian-process model of a hybrid's correction to the bands, 4 runs: 1 to 2 s each on 4 vCPUs (Intel Xeon), summing to 5 s.", "HSE06+SOC single point with band energies, 4 runs (7 atoms, 75 k-points, light settings): from 3.9 min (bands at 9 k-points) to 5.4 min (bands at 12 k-points) on 16 vCPUs (AMD EPYC), summing to 18 min.", "BoltzTraP2, band interpolation and Boltzmann transport (7 atoms, 15 bands, 821 irreducible k-points): 35 s on 4 vCPUs (Intel Xeon).", "BoltzTraP2, band interpolation and search for valleys (7 atoms, 15 bands, 821 irreducible k-points): 25 s on 4 vCPUs (Intel Xeon).", "Together these used 5.9 vCPU-hours."]}}